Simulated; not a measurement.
{"series": "Core levels after a step on hydroxylated α-Al₂O₃(0001), with 15.3 bridging OH per nm²: a precursor of Si binds at O–H and loses Cl as HCl", "what_changes": "the rest of the precursor", "about": "These values are gathered from the members' own records, and the series may have further members that aren't given here. A pair of members is compared in the methods that have both. The methods disagree on it if two put it in opposite orders, each by more than any stated margin, and it's otherwise too close to tell if one is within that margin. Signs are counted likewise. A percentage is null where the mean size is within the margin. Agreement between methods doesn't show that they're right.", "quantities": [{"quantity": "Si 2p3/2 binding energy from the clean face's vacuum level, in eV", "methods_and_checks": ["Plane-wave PAW DFT in VASP 6.6.1, as the difference of total energies with and without a core hole, corrected on a surface for the hole's periodic images. Each functional takes the same structure, which r²SCAN+rVV10 in our DFT code relaxed, mostly from a learned potential's proposal. Each element's binding energies are tied to one measured line, so the functionals' agreement on their size shows little, and it's their changes between members that test them. The runs have a frozen core, and on our test molecules r²SCAN's 2p shifts of Al, Si, P and S were on average 6 to 7% larger than all-electron PySCF's, by up to 0.6 eV, and some metals' were off by as large a share or more. A small shift whose initial- and final-state parts nearly cancel can be off by a larger one. A member with unlike atoms of an element gives the sort that its note names. Unless the quantity names an element, that atom can be of another element from one member to the next, as the one that binds comes first. Outside metals each face has its own zero, its vacuum level, so a change of binding energy between faces includes that of their potentials, and spectra wouldn't show it as it stands. Members can differ in their site and coverage, and their own records have the known errors."], "members": [{"member": "Si(nPr)Cl₃", "note": "2p3/2 of Si in C3H7Cl2Si, bonded to C and 2 Cl, and to O of the surface; its sort is unchecked against measurements", "r²SCAN": 106.57, "HSE06": 106.63, "PBEsol": 106.43}, {"member": "SiCl₄", "note": "2p3/2 of Si in Cl3Si, bonded to 3 Cl, and to O of the surface; its sort is unchecked against measurements", "r²SCAN": 107.77, "HSE06": 107.83, "PBEsol": 107.55}, {"member": "SiHCl₃", "note": "2p3/2 of Si in Cl2HSi, bonded to H and 2 Cl, and to O of the surface; its sort is unchecked against measurements", "r²SCAN": 106.77, "HSE06": 106.82, "PBEsol": 106.59}, {"member": "SiH₂Cl₂", "note": "2p3/2 of Si in ClH2Si, bonded to 2 H and Cl, and to O of the surface; its sort is unchecked against measurements", "r²SCAN": 106.39, "HSE06": 106.42, "PBEsol": 106.25}, {"member": "SiMe₃Cl", "note": "2p3/2 of Si in C3H9Si, bonded to 3 C, and to O of the surface; its sort is unchecked against measurements", "r²SCAN": 104.92, "HSE06": 104.93, "PBEsol": 104.89}, {"member": "Si₂Cl₆", "note": "2p3/2 of Si in Cl5Si2, bonded to 2 Cl and Si, and to 3 O of the surface; its own record has a doubt; its sort is unchecked against measurements", "r²SCAN": 106.33, "HSE06": 106.44, "PBEsol": 106.16}], "agreement": {"margin": 0.1, "all methods": {"on_each_member's_sign": {"agree": 6, "disagree": 0}, "on_each_pair's_order": {"agree": 14, "disagree": 0, "too_close_to_tell": 1}}, "HSE06 against r²SCAN": {"on_each_member's_sign": {"agree": 6, "disagree": 0}, "on_each_pair's_order": {"agree": 14, "disagree": 0, "too_close_to_tell": 1}, "mean_difference": 0.0533, "mean_absolute_difference_as_percent_of_the_mean_size": 0.1, "mean_absolute_difference_in_changes_between_members_as_percent_of_their_mean_size": 3.8}, "PBEsol against r²SCAN": {"on_each_member's_sign": {"agree": 6, "disagree": 0}, "on_each_pair's_order": {"agree": 14, "disagree": 0, "too_close_to_tell": 1}, "mean_difference": -0.147, "mean_absolute_difference_as_percent_of_the_mean_size": 0.1, "mean_absolute_difference_in_changes_between_members_as_percent_of_their_mean_size": 7.0}}}, {"quantity": "Cl 2p3/2 binding energy from the clean face's vacuum level, in eV", "methods_and_checks": ["Plane-wave PAW DFT in VASP 6.6.1, as the difference of total energies with and without a core hole, corrected on a surface for the hole's periodic images. Each functional takes the same structure, which r²SCAN+rVV10 in our DFT code relaxed, mostly from a learned potential's proposal. Each element's binding energies are tied to one measured line, so the functionals' agreement on their size shows little, and it's their changes between members that test them. The runs have a frozen core, and on our test molecules r²SCAN's 2p shifts of Al, Si, P and S were on average 6 to 7% larger than all-electron PySCF's, by up to 0.6 eV, and some metals' were off by as large a share or more. A small shift whose initial- and final-state parts nearly cancel can be off by a larger one. A member with unlike atoms of an element gives the sort that its note names. Unless the quantity names an element, that atom can be of another element from one member to the next, as the one that binds comes first. Outside metals each face has its own zero, its vacuum level, so a change of binding energy between faces includes that of their potentials, and spectra wouldn't show it as it stands. Members can differ in their site and coverage, and their own records have the known errors."], "members": [{"member": "Si(nPr)Cl₃", "note": "2p3/2 of Cl in C3H7Cl2Si, bonded to Si; its sort is unchecked against measurements", "r²SCAN": 203.93, "HSE06": 203.91, "PBEsol": 203.92}, {"member": "SiCl₄", "note": "2p3/2 of Cl in Cl3Si, bonded to Si; its sort is unchecked against measurements", "r²SCAN": 204.63, "HSE06": 204.62, "PBEsol": 204.6}, {"member": "SiHCl₃", "note": "2p3/2 of Cl in Cl2HSi, bonded to Si; its sort is unchecked against measurements", "r²SCAN": 204.1, "HSE06": 204.07, "PBEsol": 204.08}, {"member": "SiH₂Cl₂", "note": "2p3/2 of Cl in ClH2Si, bonded to Si; its sort is unchecked against measurements", "r²SCAN": 204.29, "HSE06": 204.26, "PBEsol": 204.27}, {"member": "Si₂Cl₆", "note": "2p3/2 of Cl in Cl5Si2, bonded to Si; the mean of 3 at 202.45 and 2 at 203.34 in r²SCAN; its own record has a doubt; its sort is unchecked against measurements", "r²SCAN": 202.81, "HSE06": 202.76, "PBEsol": 202.83}], "agreement": {"margin": 0.1, "all methods": {"on_each_member's_sign": {"agree": 5, "disagree": 0}, "on_each_pair's_order": {"agree": 10, "disagree": 0}}, "HSE06 against r²SCAN": {"on_each_member's_sign": {"agree": 5, "disagree": 0}, "on_each_pair's_order": {"agree": 10, "disagree": 0}, "mean_difference": -0.028, "mean_absolute_difference_as_percent_of_the_mean_size": 0.0, "mean_absolute_difference_in_changes_between_members_as_percent_of_their_mean_size": 2.3}, "PBEsol against r²SCAN": {"on_each_member's_sign": {"agree": 5, "disagree": 0}, "on_each_pair's_order": {"agree": 10, "disagree": 0}, "mean_difference": -0.012, "mean_absolute_difference_as_percent_of_the_mean_size": 0.0, "mean_absolute_difference_in_changes_between_members_as_percent_of_their_mean_size": 2.7}}}, {"quantity": "C 1s binding energy from the clean face's vacuum level, in eV", "methods_and_checks": ["Plane-wave PAW DFT in VASP 6.6.1, as the difference of total energies with and without a core hole, corrected on a surface for the hole's periodic images. Each functional takes the same structure, which r²SCAN+rVV10 in our DFT code relaxed, mostly from a learned potential's proposal. Each element's binding energies are tied to one measured line, so the functionals' agreement on their size shows little, and it's their changes between members that test them. The runs have a frozen core, and on our test molecules r²SCAN's 2p shifts of Al, Si, P and S were on average 6 to 7% larger than all-electron PySCF's, by up to 0.6 eV, and some metals' were off by as large a share or more. A small shift whose initial- and final-state parts nearly cancel can be off by a larger one. A member with unlike atoms of an element gives the sort that its note names. Unless the quantity names an element, that atom can be of another element from one member to the next, as the one that binds comes first. Outside metals each face has its own zero, its vacuum level, so a change of binding energy between faces includes that of their potentials, and spectra wouldn't show it as it stands. Members can differ in their site and coverage, and their own records have the known errors."], "members": [{"member": "Si(nPr)Cl₃", "note": "1s of C in C3H7Cl2Si, bonded to 2 H, C and Si; its sort is unchecked against measurements", "r²SCAN": 288.38, "HSE06": 288.43, "PBEsol": 288.47}, {"member": "SiMe₃Cl", "note": "1s of C in C3H9Si, bonded to 3 H and Si; its sort is unchecked against measurements", "r²SCAN": 288.36, "HSE06": 288.37, "PBEsol": 288.4}], "agreement": {"margin": 0.1, "all methods": {"on_each_member's_sign": {"agree": 2, "disagree": 0}, "on_each_pair's_order": {"agree": 0, "disagree": 0, "too_close_to_tell": 1}}, "HSE06 against r²SCAN": {"on_each_member's_sign": {"agree": 2, "disagree": 0}, "on_each_pair's_order": {"agree": 0, "disagree": 0, "too_close_to_tell": 1}, "mean_difference": 0.03, "mean_absolute_difference_as_percent_of_the_mean_size": 0.0, "mean_absolute_difference_in_changes_between_members_as_percent_of_their_mean_size": null}, "PBEsol against r²SCAN": {"on_each_member's_sign": {"agree": 2, "disagree": 0}, "on_each_pair's_order": {"agree": 0, "disagree": 0, "too_close_to_tell": 1}, "mean_difference": 0.065, "mean_absolute_difference_as_percent_of_the_mean_size": 0.0, "mean_absolute_difference_in_changes_between_members_as_percent_of_their_mean_size": null}}}, {"quantity": "shift from the substrate's own line, of a surface atom that the species has changed, in eV", "methods_and_checks": ["Plane-wave PAW DFT in VASP 6.6.1, as the difference of total energies with and without a core hole, corrected on a surface for the hole's periodic images. Each functional takes the same structure, which r²SCAN+rVV10 in our DFT code relaxed, mostly from a learned potential's proposal. Each element's binding energies are tied to one measured line, so the functionals' agreement on their size shows little, and it's their changes between members that test them. The runs have a frozen core, and on our test molecules r²SCAN's 2p shifts of Al, Si, P and S were on average 6 to 7% larger than all-electron PySCF's, by up to 0.6 eV, and some metals' were off by as large a share or more. A small shift whose initial- and final-state parts nearly cancel can be off by a larger one. A member with unlike atoms of an element gives the sort that its note names. Unless the quantity names an element, that atom can be of another element from one member to the next, as the one that binds comes first. Outside metals each face has its own zero, its vacuum level, so a change of binding energy between faces includes that of their potentials, and spectra wouldn't show it as it stands. Members can differ in their site and coverage, and their own records have the known errors."], "members": [{"member": "Si(nPr)Cl₃", "note": "1s of surface O bonded to 2 Al, and to Si of the species; its sort is unchecked against measurements", "r²SCAN": 0.99, "HSE06": 0.99, "PBEsol": 0.95}, {"member": "SiCl₄", "note": "1s of surface O bonded to Al, and to Si of the species; its sort is unchecked against measurements", "r²SCAN": 1.29, "HSE06": 1.28, "PBEsol": 1.24}, {"member": "SiHCl₃", "note": "1s of surface O bonded to 2 Al, and to Si of the species; its sort is unchecked against measurements", "r²SCAN": 1.16, "HSE06": 1.16, "PBEsol": 1.11}, {"member": "SiH₂Cl₂", "note": "1s of surface O bonded to 2 Al, and to Si of the species; its sort is unchecked against measurements", "r²SCAN": 1.26, "HSE06": 1.26, "PBEsol": 1.21}, {"member": "SiMe₃Cl", "note": "1s of surface O bonded to 2 Al, and to Si of the species; its sort is unchecked against measurements", "r²SCAN": 0.68, "HSE06": 0.67, "PBEsol": 0.64}, {"member": "Si₂Cl₆", "note": "1s of surface O bonded to 2 Al, and to Si of the species; its own record has a doubt; its sort is unchecked against measurements", "r²SCAN": 0.27, "HSE06": 0.29, "PBEsol": 0.26}], "agreement": {"margin": 0.1, "all methods": {"on_each_member's_sign": {"agree": 6, "disagree": 0}, "on_each_pair's_order": {"agree": 13, "disagree": 0, "too_close_to_tell": 2}}, "HSE06 against r²SCAN": {"on_each_member's_sign": {"agree": 6, "disagree": 0}, "on_each_pair's_order": {"agree": 13, "disagree": 0, "too_close_to_tell": 2}, "mean_difference": 0.0, "mean_absolute_difference_as_percent_of_the_mean_size": 0.7, "mean_absolute_difference_in_changes_between_members_as_percent_of_their_mean_size": 2.6}, "PBEsol against r²SCAN": {"on_each_member's_sign": {"agree": 6, "disagree": 0}, "on_each_pair's_order": {"agree": 13, "disagree": 0, "too_close_to_tell": 2}, "mean_difference": -0.04, "mean_absolute_difference_as_percent_of_the_mean_size": 4.2, "mean_absolute_difference_in_changes_between_members_as_percent_of_their_mean_size": 3.4}}}]}